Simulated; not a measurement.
{"formula": "Sr3CoRhO6", "space_group": "C2/c", "property": "infrared spectrum", "method": {"name": "r²SCAN+U (U = 2.3 eV on Co), from the harmonic vibrations at Γ and the Born charges, with those charges from Berry phases, and with the electronic permittivity in HSE06", "program": "dft", "known_error": "In our tests of r²SCAN on 200 measured infrared and Raman lines of 41 crystals, half of the frequencies were within 1.6% and nine in ten within 7%, soft ones worst, but no intensity was compared with a measurement; none of those tests was on a magnet."}, "notes": ["In our tests HSE06's electronic permittivity was 5% below the measured one in MnO, and 7 to 25% below PBEsol+U's in four oxides.", "By symmetry, the optical modes are 14Ag + 16Bg, seen in Raman spectra alone; and 16Au + 17Bu, seen in infrared spectra alone.", "Only a few kinds of bond are examined in naming a mode's motion, so it may also stretch others.", "The lines are at their harmonic, transverse frequencies. Stability away from Γ wasn't calculated. Intensities are areas, averaged over directions and for a mole of the formula as it's written. A relative one has the largest as 100, and is null where symmetry forbids the line. Brackets give the direction of the field that is absorbed. Only the main shares of the kinetic energy are given.", "The remaining notes are on the crystal's structure and ground state.", "r²SCAN+U can choose the wrong magnetic order, or give one to a crystal that really has none.", "With a U, an order of the d orbitals can distort a crystal far more than it really does."], "caution": "Some of these results are doubtful; see the notes after them.", "values": {"infrared_active_lines": 33, "strongest_line_cm-1": 520, "its_intensity_km_per_mol": 1063, "total_intensity_km_per_mol": 7037, "highest_polar_longitudinal_frequency_cm-1": 657, "lines": [{"frequency_cm-1": 69, "symmetry": "Bg", "relative_intensity": null, "raman_active": true, "kinetic_energy": "Co 63%, Sr 25%"}, {"frequency_cm-1": 105, "symmetry": "Bu (⊥ b)", "relative_intensity": 2, "raman_active": false, "kinetic_energy": "Co 51%, Rh 24%, Sr 17%"}, {"frequency_cm-1": 116, "symmetry": "Bg", "relative_intensity": null, "raman_active": true, "kinetic_energy": "Sr 95%"}, {"frequency_cm-1": 118, "symmetry": "Ag", "relative_intensity": null, "raman_active": true, "kinetic_energy": "Sr 56%, Co 40%"}, {"frequency_cm-1": 118, "symmetry": "Au (∥ b)", "relative_intensity": 0, "raman_active": false, "kinetic_energy": "Sr 93%"}, {"frequency_cm-1": 121, "symmetry": "Bu (⊥ b)", "relative_intensity": 0, "raman_active": false, "kinetic_energy": "Sr 82%"}, {"frequency_cm-1": 123, "symmetry": "Ag", "relative_intensity": null, "raman_active": true, "kinetic_energy": "Sr 99%"}, {"frequency_cm-1": 125, "symmetry": "Bu (⊥ b)", "relative_intensity": 0, "raman_active": false, "kinetic_energy": "Sr 93%"}, {"frequency_cm-1": 133, "symmetry": "Bg", "relative_intensity": null, "raman_active": true, "kinetic_energy": "Sr 89%"}, {"frequency_cm-1": 133, "symmetry": "Ag", "relative_intensity": null, "raman_active": true, "kinetic_energy": "Sr 69%, Co 27%"}, {"frequency_cm-1": 139, "symmetry": "Bu (⊥ b)", "relative_intensity": 4, "raman_active": false, "kinetic_energy": "Sr 58%, Co 22%"}, {"frequency_cm-1": 148, "symmetry": "Au (∥ b)", "relative_intensity": 0, "raman_active": false, "kinetic_energy": "Sr 50%, Rh 34%"}, {"frequency_cm-1": 154, "symmetry": "Au (∥ b)", "relative_intensity": 0, "raman_active": false, "kinetic_energy": "Co 41%, Rh 26%, Sr 25%"}, {"frequency_cm-1": 155, "symmetry": "Bg", "relative_intensity": null, "raman_active": true, "kinetic_energy": "Sr 71%, Co 25%"}, {"frequency_cm-1": 156, "symmetry": "Au (∥ b)", "relative_intensity": 0, "raman_active": false, "kinetic_energy": "Sr 44%, Rh 25%, Co 23%"}, {"frequency_cm-1": 161, "symmetry": "Ag", "relative_intensity": null, "raman_active": true, "kinetic_energy": "Sr 80%, Co 15%"}, {"frequency_cm-1": 161, "symmetry": "Bu (⊥ b)", "relative_intensity": 5, "raman_active": false, "kinetic_energy": "Co 31%, Rh 30%, Sr 25%"}, {"frequency_cm-1": 167, "symmetry": "Bg", "relative_intensity": null, "raman_active": true, "kinetic_energy": "Sr 59%, Co 31%"}, {"frequency_cm-1": 183, "symmetry": "Au (∥ b)", "relative_intensity": 34, "raman_active": false, "kinetic_energy": "Sr 46%, Rh 26%, O 18%"}, {"frequency_cm-1": 184, "symmetry": "Ag", "relative_intensity": null, "raman_active": true, "kinetic_energy": "Sr 72%, O 24%"}, {"frequency_cm-1": 185, "symmetry": "Bg", "relative_intensity": null, "raman_active": true, "kinetic_energy": "Sr 55%, O 35%"}, {"frequency_cm-1": 185, "symmetry": "Bu (⊥ b)", "relative_intensity": 30, "raman_active": false, "kinetic_energy": "Sr 44%, Rh 35%, O 19%"}, {"frequency_cm-1": 190, "symmetry": "Bg", "relative_intensity": null, "raman_active": true, "kinetic_energy": "O 68%, Sr 24%"}, {"frequency_cm-1": 198, "symmetry": "Bu (⊥ b)", "relative_intensity": 29, "raman_active": false, "kinetic_energy": "Sr 70%, O 16%"}, {"frequency_cm-1": 201, "symmetry": "Au (∥ b)", "relative_intensity": 19, "raman_active": false, "kinetic_energy": "Sr 54%, Rh 27%, O 16%"}, {"frequency_cm-1": 203, "symmetry": "Bg", "relative_intensity": null, "raman_active": true, "kinetic_energy": "Sr 74%, O 16%"}, {"frequency_cm-1": 211, "symmetry": "Ag", "relative_intensity": null, "raman_active": true, "kinetic_energy": "O 79%, Sr 21%"}, {"frequency_cm-1": 213, "symmetry": "Bg", "relative_intensity": null, "raman_active": true, "kinetic_energy": "O 94%"}, {"frequency_cm-1": 214, "symmetry": "Au (∥ b)", "relative_intensity": 0, "raman_active": false, "kinetic_energy": "Rh 46%, Sr 35%, O 19%"}, {"frequency_cm-1": 228, "symmetry": "Ag", "relative_intensity": null, "raman_active": true, "kinetic_energy": "O 98%"}, {"frequency_cm-1": 243, "symmetry": "Bu (⊥ b)", "relative_intensity": 16, "raman_active": false, "kinetic_energy": "Co 56%, Rh 23%, O 17%"}, {"frequency_cm-1": 255, "symmetry": "Ag", "relative_intensity": null, "raman_active": true, "kinetic_energy": "O 89%", "motion": "stretches Co–O"}, {"frequency_cm-1": 261, "symmetry": "Bg", "relative_intensity": null, "raman_active": true, "kinetic_energy": "O 73%, Co 24%", "motion": "stretches Co–O"}, {"frequency_cm-1": 277, "symmetry": "Bu (⊥ b)", "relative_intensity": 0, "raman_active": false, "kinetic_energy": "O 97%"}, {"frequency_cm-1": 298, "symmetry": "Bu (⊥ b)", "relative_intensity": 21, "raman_active": false, "kinetic_energy": "O 90%", "motion": "stretches Co–O"}, {"frequency_cm-1": 302, "symmetry": "Au (∥ b)", "relative_intensity": 2, "raman_active": false, "kinetic_energy": "O 99%"}, {"frequency_cm-1": 311, "symmetry": "Au (∥ b)", "relative_intensity": 0, "raman_active": false, "kinetic_energy": "O 98%"}, {"frequency_cm-1": 325, "symmetry": "Bg", "relative_intensity": null, "raman_active": true, "kinetic_energy": "O 98%"}, {"frequency_cm-1": 334, "symmetry": "Bu (⊥ b)", "relative_intensity": 32, "raman_active": false, "kinetic_energy": "O 88%"}, {"frequency_cm-1": 345, "symmetry": "Au (∥ b)", "relative_intensity": 23, "raman_active": false, "kinetic_energy": "O 89%", "motion": "stretches Co–O"}, {"frequency_cm-1": 355, "symmetry": "Bg", "relative_intensity": null, "raman_active": true, "kinetic_energy": "O 88%", "motion": "stretches Co–O"}, {"frequency_cm-1": 357, "symmetry": "Ag", "relative_intensity": null, "raman_active": true, "kinetic_energy": "O 98%"}, {"frequency_cm-1": 357, "symmetry": "Ag", "relative_intensity": null, "raman_active": true, "kinetic_energy": "O 100%"}, {"frequency_cm-1": 359, "symmetry": "Bu (⊥ b)", "relative_intensity": 40, "raman_active": false, "kinetic_energy": "O 85%"}, {"frequency_cm-1": 359, "symmetry": "Au (∥ b)", "relative_intensity": 0, "raman_active": false, "kinetic_energy": "O 91%"}, {"frequency_cm-1": 388, "symmetry": "Bg", "relative_intensity": null, "raman_active": true, "kinetic_energy": "O 98%"}, {"frequency_cm-1": 391, "symmetry": "Bu (⊥ b)", "relative_intensity": 26, "raman_active": false, "kinetic_energy": "O 90%"}, {"frequency_cm-1": 394, "symmetry": "Au (∥ b)", "relative_intensity": 20, "raman_active": false, "kinetic_energy": "O 85%"}, {"frequency_cm-1": 399, "symmetry": "Bu (⊥ b)", "relative_intensity": 32, "raman_active": false, "kinetic_energy": "O 88%"}, {"frequency_cm-1": 439, "symmetry": "Ag", "relative_intensity": null, "raman_active": true, "kinetic_energy": "O 100%", "motion": "stretches Co–O"}, {"frequency_cm-1": 484, "symmetry": "Au (∥ b)", "relative_intensity": 0, "raman_active": false, "kinetic_energy": "O 90%", "motion": "stretches Co–O"}, {"frequency_cm-1": 503, "symmetry": "Bu (⊥ b)", "relative_intensity": 38, "raman_active": false, "kinetic_energy": "O 76%, Rh 23%", "motion": "stretches Rh–O"}, {"frequency_cm-1": 509, "symmetry": "Au (∥ b)", "relative_intensity": 22, "raman_active": false, "kinetic_energy": "O 80%, Rh 20%", "motion": "stretches Rh–O"}, {"frequency_cm-1": 520, "symmetry": "Bu (⊥ b)", "relative_intensity": 100, "raman_active": false, "kinetic_energy": "O 82%, Rh 18%", "motion": "stretches Rh–O"}, {"frequency_cm-1": 533, "symmetry": "Bg", "relative_intensity": null, "raman_active": true, "kinetic_energy": "O 100%", "motion": "stretches Rh–O"}, {"frequency_cm-1": 542, "symmetry": "Au (∥ b)", "relative_intensity": 66, "raman_active": false, "kinetic_energy": "O 83%, Rh 16%", "motion": "stretches Rh–O"}, {"frequency_cm-1": 548, "symmetry": "Ag", "relative_intensity": null, "raman_active": true, "kinetic_energy": "O 100%", "motion": "stretches Rh–O"}, {"frequency_cm-1": 565, "symmetry": "Bu (⊥ b)", "relative_intensity": 84, "raman_active": false, "kinetic_energy": "O 84%", "motion": "stretches Rh–O"}, {"frequency_cm-1": 569, "symmetry": "Au (∥ b)", "relative_intensity": 14, "raman_active": false, "kinetic_energy": "O 84%, Rh 16%", "motion": "stretches Rh–O"}, {"frequency_cm-1": 571, "symmetry": "Ag", "relative_intensity": null, "raman_active": true, "kinetic_energy": "O 99%", "motion": "stretches Rh–O"}, {"frequency_cm-1": 572, "symmetry": "Bg", "relative_intensity": null, "raman_active": true, "kinetic_energy": "O 100%", "motion": "stretches Rh–O"}, {"frequency_cm-1": 593, "symmetry": "Bg", "relative_intensity": null, "raman_active": true, "kinetic_energy": "O 100%", "motion": "stretches Rh–O"}, {"frequency_cm-1": 625, "symmetry": "Ag", "relative_intensity": null, "raman_active": true, "kinetic_energy": "O 100%", "motion": "stretches Rh–O"}]}, "structure": {"cell": {"a": 9.311, "b": 9.628, "c": 6.588, "beta": 93.9}, "sites": [["Sr", "4e", 0, 0.1147, 0.25], ["Sr", "8f", 0.1829, 0.4318, 0.3819], ["Co", "4e", 0, 0.7439, 0.25], ["Rh", "4c", 0.25, 0.25, 0], ["O", "8f", 0.0572, 0.3463, 0.0296], ["O", "8f", 0.1275, 0.0885, 0.908], ["O", "8f", 0.2295, 0.3169, 0.714]], "relaxed_in": "r²SCAN+U (U = 2.3 eV on Co)", "starting_structure": "a guess, made by putting other elements into another crystal's structure, and relaxing or resizing it with learned potentials"}, "ground_state": {"method": "r²SCAN+U", "program": "dft", "energy_above_hull_meV_per_atom": 0, "magnetic_order": "ferromagnetic", "kind_of_order_is_decided_in_this_method": false}, "notes_on_the_results": {"notes": ["The second strongest line, at 565 cm⁻¹, is 84% as strong as the strongest, so a small error could make them change places.", "The Born charges, as means over directions and each element's atoms, are 2.67 for Sr, 1.20 for Co, 3.86 for Rh and −2.18 for O. A line's dipole needn't follow from the mean Born charges, since their principal values run from 2.13 to 3.17 for Sr, from 1.68 to 6.49 for Rh and from −3.18 to −1.37 for O.", "The remaining notes are on the crystal's structure and ground state.", "The crystal's relaxation began in space group R-3c with 22 atoms in the primitive cell, and didn't keep that symmetry.", "The magnetic order is undecided, since the lowest states are too close to rank with confidence.", "The crystal has moments on Rh, which has no U, and in our tests on such compounds the gap in r²SCAN+U was typically a third of HSE06's.", "The ground state leaves out spin–orbit coupling, which is strong on Rh, and can change or remove the moments, and with them the order and any gap."]}, "run_times": {"this_property": ["r²SCAN+U finite-difference Γ-point phonons with their ground state (22 atoms, 128 k-points, spin-polarised): 35 min on 16 vCPUs (Intel Xeon).", "r²SCAN+U single point with Berry-phase polarisation, 34 runs (22 atoms, 6×6×6 k-mesh, spin-polarised): 22 s to 3.9 min each on 16 vCPUs, summing to 67 min.", "HSE06 single point (22 atoms, 30 k-points, spin-polarised): 6.4 min on 16 vCPUs (Intel Xeon).", "HSE06 DFPT permittivity and Born charges with their ground state (22 atoms, 30 k-points, further k-points of its own for the field's response, spin-polarised): 18 min on 32 vCPUs (Intel Xeon).", "Together these used 38 vCPU-hours."]}}